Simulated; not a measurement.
{"formula": "InSiTe3", "space_group": "P-31m", "property": "Bader charges", "method": {"name": "r²SCAN+rVV10, with Bader's analysis of the density", "program": "our DFT code", "known_error": "In our tests on over 100 crystals, our DFT code's and VASP's mean charges of an element differed by 0.01 e in the median, and by about 0.3 e at most, in perchlorates, where our DFT code's match a calculation with all the electrons."}, "notes": ["A Bader charge is not an oxidation state: in a salt it's usually smaller, and in an alloy it also counts how the atoms share the space.", "Our own script averages the atoms' charges, and gives any maximum of the density on a bond between two like atoms of a non-metal or metalloid to those atoms.", "The values leave out spin–orbit coupling.", "The remaining notes are on the crystal's structure and ground state.", "Without spin–orbit coupling, a narrow gap in r²SCAN+rVV10 of a compound of Sb, Te, Hg or Tl can be too wide as well as too narrow.", "With spin–orbit coupling a gap in r²SCAN+rVV10 is usually too narrow, so it needn't be nearer the real one than the gap without."], "values": {"mean_charges_e": {"In": 0.89, "Si": 0.71, "Te": -0.54}, "mean_basin_volumes_Å3": {"In": 20.1, "Si": 16.1, "Te": 40.1}}, "structure": {"cell": {"a": 7.077, "c": 7.213}, "sites": [["In", "2c", "1/3", "2/3", 0], ["Si", "2e", 0, 0, 0.1602], ["Te", "6k", 0.3388, 0, 0.2626]], "relaxed_in": "r²SCAN+rVV10", "starting_structure": "a calculated one from the Materials Project"}, "ground_state": {"method": "r²SCAN+rVV10", "program": "our DFT code", "energy_above_hull_meV_per_atom": 0, "magnetic_order": "none"}, "run_times": {"this_property": ["Our DFT code, r²SCAN+rVV10 single point with Bader charges (10 atoms, 150 k-points): 15 s on 4 vCPUs (AMD EPYC)."]}}